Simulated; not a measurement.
{"material": "amorphous Si₅₆B₂₉Al₁₅ oxynitride with 30% N", "nominal_atomic_percent": {"Al": 5.89, "B": 11.38, "N": 18.23, "O": 42.53, "Si": 21.98}, "how_its_cells_were_made": "The learned potential PET-MAD-S 1.6 cooled 6 melts of about 102 atoms (starting temperature 3900 to 4500 K) at 110 to 120 K/ps, with its pressure corrected to DFT's, to 45% of their starting temperature, and then to 300 K in a few ps. VASP, in r²SCAN+rVV10 without spin, then relaxed each glass's atoms and volume at 0 K. Springs kept the hot anions from pairing. So fast a quench leaves more disorder than a real glass has, and the composition may really crystallise or unmix.", "caution": "Some of these results are doubtful; see the notes after them.", "cells": 6, "density": {"method": "The volume that VASP's r²SCAN+rVV10 gave after the learned potential's quench.", "known_error": "It was 4% from the measured density (root mean square) in 45 oxide glasses and dense films.", "caution": "Some of these results are doubtful; see the notes after them.", "g_per_cm3": 2.38, "notes_on_the_results": {"caution": ["In cells 4 and 5, 7.5 to 9% of the volume lies over 2.2 Å from any atom, where another cell of this glass has 1%. Such holes can put the density, the conductivity and the dielectric constants far under a dense film's."]}}, "thermal_conductivity": {"method": "Calculated by the harmonic theory of Allen and Feldman, in r²SCAN+rVV10 without spin, by our plane-wave PAW DFT code. That relaxed each cell's atoms again at its volume, to 0.003 eV/Å, and found its force constants by perturbation theory, at 500 eV and Γ. They were interpolated to 4×4×4 wavevectors, with the long-ranged forces of the Born charges. A mode's diffusivity sums its couplings to the others by the heat flux, and we gave that sum's delta function a Gaussian's standard deviation of 1.7 to 1.8 meV, which is four spacings of the lower half of the modes. The modes have Bose–Einstein statistics, and the structure is frozen at every temperature. Anharmonicity, the long free paths of sound waves, any electrons' heat and a film's interfaces are left out.", "known_error": "It usually reads low, and it failed its check on films. For about 55 bulk oxide glasses at room temperature, it gave a median 0.8 of the measured value, and 0.65 to 1.1 for eight in ten. About a quarter of those were measured as diffusivities, which we multiplied by our own heat capacities. For 19 oxide and nitride films the median was 0.8 too, but that range was 0.5 to 1.6, and it predicted the changes between one laboratory's films no better than assuming none. In–Zn and In–Ga–Zn oxides read 0.45 to 0.75, and no oxide of Hf or Zr could be checked. Other temperatures are nearly unchecked, and the cold values can be much lower still, as Si₃N₄'s was at 100 K.", "numerical_tests": "In tests on three to fourteen oxide cells each, other k-points, a higher cutoff or HSE06 moved the value at 300 K by under 2%. Twice the atoms moved Al₂O₃'s by 2%, and SiO₂'s by −1 ± 8%. VASP's force constants, with our own sum, agreed within 3% in two cells.", "at_300_k_w_per_m_k": 0.91, "its_standard_error_over_the_cells": 0.04, "by_cell_at_300_k_w_per_m_k": {"1": 1.01, "2": 0.903, "3": 1.0, "4": 0.789, "5": 0.776, "6": 0.986}, "thermal_diffusivity_at_300_k_mm2_per_s": 0.5, "by_temperature_w_per_m_k": {"100 K": 0.405, "150 K": 0.593, "200 K": 0.73, "250 K": 0.833, "300 K": 0.91, "400 K": 1.02, "500 K": 1.09, "600 K": 1.13}}, "minimum_thermal_conductivity": {"method": "Cahill and Pohl's formula, for comparison, with the speeds of sound from Voigt's averages of VASP's r²SCAN+rVV10 elastic constants. For those a learned potential proposed how the ions follow a strain.", "known_error": "For about 75 oxides and nitrides, the value at 300 K was a median 1.0 times the measured one, and 0.7 to 1.6 for eight in ten. Such cells' Young's moduli average about a fifth under the measured ones, so the speeds are probably a tenth low.", "longitudinal_and_transverse_speeds_km_per_s": [6.91, 4.0], "at_300_k_w_per_m_k": 1.2, "at_high_temperature_w_per_m_k": 1.5}, "thermodynamics": {"method": "Our harmonic sums over the same r²SCAN+rVV10 modes of our DFT code, at constant volume.", "known_error": "They weren't checked against measurements. They leave out anharmonicity, expansion, the glass transition and the configurational entropy.", "heat_capacity_j_per_g_k": {"100 K": 0.243, "150 K": 0.401, "200 K": 0.541, "250 K": 0.661, "300 K": 0.764, "400 K": 0.923, "500 K": 1.03, "600 K": 1.11}, "vibrational_entropy_at_300_k_j_per_k_and_mole_of_atoms": 12.3, "zero_point_energy_mev_per_atom": 112.0}, "vibrations": {"method": "Our sums over the same harmonic r²SCAN+rVV10 modes and Allen–Feldman diffusivities of our DFT code, with the cells pooled. A participation ratio is 1 where all atoms share a mode's energy equally.", "known_error": "They weren't checked against measurements. In four cells of various glasses, VASP's wavenumbers agreed within about 5 cm⁻¹ (root mean square). So small a cell describes the lowest band poorly, and overstates a localised mode's participation ratio.", "columns": ["per cent of the modes", "their mean diffusivity in mm²/s", "per cent of the conductivity at 300 K", "their mean participation ratio at Γ", "per cent of the infrared intensity at Γ, by the Born charges of every cell"], "by_wavenumber_per_cm": {"0 to 200": [14.1, 0.791, 38.2, 0.42, 0.4], "200 to 400": [23.6, 0.54, 38.3, 0.45, 4.4], "400 to 600": [17.6, 0.346, 14.1, 0.4, 10.3], "600 to 800": [15.1, 0.268, 6.2, 0.3, 12.5], "800 to 1000": [11.3, 0.152, 1.7, 0.18, 21.5], "1000 to 1200": [11.4, 0.2, 1.2, 0.16, 28.1], "1200 to 1400": [4.5, 0.144, 0.2, 0.08, 13.8], "1400 to 1600": [1.8, 0.167, 0.1, 0.05, 5.8], "1600 to 1800": [0.2, 0.014, 0.0, 0.02, 0.7], "1800 to 2000": [0.4, 0.036, 0.0, 0.02, 2.1], "2000 to 2200": [0.1, 0.013, 0.0, 0.02, 0.3]}}, "dielectric_response": {"method": "Perturbation theory in r²SCAN+rVV10 by our DFT code, on a shifted 2×2×2 mesh, with the ions' part from the harmonic modes at Γ. One soft mode can dominate that part in a cell, so these are medians over every cell.", "known_error": "These weren't themselves checked against measurements. In 356 oxide cells both constants were a median 2% above those of a method in VASP, whose static constant erred by about 25% against measured oxides. That one was 1.6 to 1.8 times too high for five of nine films with much La or Zr, and only 0.4 to 0.6 of the four highest measured constants, those of Nb₂O₅, SrTa₂O₆, LaLuO₃ and a bismuth borate.", "electronic_dielectric_constant": 2.69, "static_dielectric_constant": 5.44, "mean_born_charges_e": {"Al": 2.7, "B": 2.04, "N": -2.0, "O": -1.71, "Si": 3.2}}, "notes_on_the_results": {"caution": ["In these cells, as last relaxed in r²SCAN+rVV10 by our DFT code, boron has only two neighbours within 2 Å at 9 of 69 sites. The learned potential's fast quench often leaves such atoms, which a real glass needn't have. In r²SCAN+rVV10, cells with them typically have a harmonic mode at 1,800 to 2,100 cm⁻¹, which cells without them lack."]}, "run_times": ["r²SCAN+rVV10 relaxation, perturbation theory with a field and Allen–Feldman sums in our DFT code, 6 runs (99 to 102 atoms): 349 to 445 s each on 16 vCPUs (AMD EPYC)."]}